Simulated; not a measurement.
{"formula": "LaVO3", "space_group": "P2_1/c", "property": "a calculation that gave no result", "of": {"calculation": "a search for hops corrected in HSE06", "settings": {"ion": "O", "by": "vacancy", "directions": 1}}, "method": {"name": "a search for hops corrected in HSE06, for the crystal as relaxed in r²SCAN+U (U = 1 eV on V)", "program": "dft"}, "notes": ["The remaining notes are on the crystal's structure and ground state.", "In our tests on oxides, the gap in r²SCAN with a U missed measured ones by 0.5 eV on average, and was about as often too wide as too narrow.", "r²SCAN+U can choose the wrong magnetic order, or give one to a crystal that really has none.", "With a U, an order of the d orbitals can distort a crystal far more than it really does."], "caution": "The crystal's structure or ground state is in some doubt; see the notes after the results.", "structure": {"cell": {"a": 5.558, "b": 5.501, "c": 9.679, "beta": 124.84}, "sites": [["La", "4e", 0.2464, 0.0289, 0.7505], ["V", "2a", 0, 0, 0], ["V", "2d", 0.5, 0, 0.5], ["O", "4e", 0.1757, 0.2186, 0.4593], ["O", "4e", 0.2363, 0.7179, 0.4581], ["O", "4e", 0.3293, 0.0133, 0.2534]], "relaxed_in": "r²SCAN+U (U = 1 eV on V)", "starting_structure": "a measured one from the Crystallography Open Database"}, "ground_state": {"method": "r²SCAN+U", "program": "dft", "energy_above_hull_meV_per_atom": 0, "magnetic_order": "antiferromagnetic"}, "notes_on_the_results": {"notes": ["No barrier is given for O by vacancies, since in the vacancy's supercell, atoms over 4.5 Å from the vacancy ended with their orbitals filled otherwise than in the perfect crystal. The search ran in the learned potential PET-OMat, in a supercell of 80 atoms that repeats every 11.0 Å, with the crystal's lattice held. The vacancy is made by removing O²⁻, against a uniform background charge. The lattice is r²SCAN+U's, and HSE06's own could give another barrier. r²SCAN+U by the DFT code ran first, and put the saddle that seems to limit the path at 0.48 eV above one form of the vacancy, which needn't be the lowest in r²SCAN+U, with no correction for the cell's size. That isn't HSE06's value. As the potential relaxes it in this supercell, without DFT, the vacancy is lowest at O1. It is as low at O2 and 0.10 eV higher at O3. In HSE06, O1 is the lowest, and O2 is 0.02 eV higher and O3 is 0.13 eV higher. Energies are counted from the vacancy's lowest form, and the potential's values, in the same supercell, are in brackets. Those values and all of the potential's other figures below come from structures that the potential relaxed and DFT didn't. The vacancy's hops calculated in HSE06 are one from O1 to O2, of 2.77 Å, with its saddle at 0.32 eV (0.92); one from O1 to O2, of 2.78 Å, at 0.32 eV (0.91). The potential's own energies, on structures that it relaxed and DFT didn't, give 0.92 eV in this supercell. Taken as they stand, DFT's give a path along b at 0.32 eV. That figure fails a check, so it may be far off, and doesn't count as a value. In the supercell the potential has 0.92 eV for the saddle that limits its own easiest path, and on the same structures, with no atom moved, a second potential, MACE-MPA-0, has 0.82 eV.", "The remaining notes are on the crystal's structure and ground state.", "The crystal's structure is within 0.1 Å of space group Pnma.", "The crystal's relaxation began in space group Pnma with 20 atoms in the primitive cell, and didn't keep that symmetry.", "The lowest calculated mixture of competing phases rests on the fitted energy of V, with which that metal's compounds are usually off by 0.1 eV for each of its atoms, and seldom by over 0.3. Alloys and other metal-rich compounds of V are left out in r²SCAN+U, and one of them might lower the mixture."]}, "run_times": {"this_calculation": ["HSE06 single point, 16 runs (spin-polarised): from 58 s (20 atoms, 24 k-points) to 5.2 min (79 atoms, 1 k-point, charged cell) on 16 vCPUs, summing to 61 min.", "r²SCAN+U single point, 27 runs (spin-polarised): from 19 s (20 atoms, 24 k-points) to 5.2 min (79 atoms, 1 k-point, charged cell) on 4 vCPUs (AMD EPYC), summing to 61 min.", "The learned potential PET-OMat, relaxations and nudged elastic bands for a vacancy's hops, then single points of the smaller cell in MACE-MPA-0 (79 atoms, at least 12 paths, minima and saddles relaxed again with 319 atoms): 33 min on 16 vCPUs (AMD EPYC).", "The learned potential PET-OMat, finite-difference Hessian to precondition DFT's steps, 5 runs (79 atoms): 53 to 55 s each on 4 vCPUs (AMD EPYC), summing to 4.5 min.", "Together these used 29 vCPU-hours."]}}